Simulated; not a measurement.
{"formula": "W", "space_group": "Im-3m", "property": "relaxed structure and ground state", "method": {"name": "r²SCAN0", "program": "dft", "in_general": "The crystal is relaxed with density functional theory in a plane-wave PAW code, using r²SCAN0, a hybrid of r²SCAN with a quarter of exact exchange, with spin. DFT starts from a learned potential's guess (PET-MAD or PET-OMat) where that lies near the starting structure, and from the starting structure too where the guess goes far. A few collinear magnetic orders are tried wherever a moment survives, and the relaxation keeps the starting symmetry unless such an order lowers it. All this is at 0 K, for perfectly ordered crystals, without zero-point energy, spin–orbit coupling, a Hubbard U or long-range dispersion forces. Here r²SCAN relaxes each crystal first and searches its magnetic orders. r²SCAN0 then relaxes it again on a coarser k-mesh, and its energy is corrected to the usual mesh by the change that r²SCAN shows between the two. In HSE06, where we tested it, that leaves an error of about 2 meV per atom in an insulator, and up to 20 in a metal. Where both functionals give a crystal no moments and a gap of over 0.15 eV, and r²SCAN shows that the coarser mesh displaces its structure, that is corrected in the same way."}, "notes": ["r²SCAN0 began from r²SCAN's result, and ran on a coarser k-mesh. Its energy is corrected to the usual mesh by the change that r²SCAN shows between the two, which in a metal leaves it uncertain by 5 to 20 meV per atom."], "values": {"volume_Å3_per_atom": 15.74, "density_g_per_cm3": 19.4, "formation_energy_eV_per_atom": 0.0, "band_gap_eV": 0.0, "magnetic_order": "none"}, "structure": {"cell": {"a": 3.157}, "sites": [["W", "2a", 0, 0, 0]], "relaxed_in": "r²SCAN0", "starting_structure": "a measured one from the Crystallography Open Database", "before_relaxation": {"space_group": "Im-3m", "cell": {"a": 3.165}, "sites": [["W", "2a", 0, 0, 0]]}}, "measured": ["Measured at 298 K: a = 3.165 Å (Dubrovinsky and Saxena, Physics and Chemistry of Minerals, 1997; COD 9006486). The relaxed volume is 0.8% smaller."], "notes_on_the_results": {"notes": ["Relaxed W: space group Im-3m, 1 atom in the primitive cell, 15.74 Å³ per atom, 19.40 g/cm³", "Neighbours: W has 14 W (8 at 2.73 and 6 at 3.16 Å).", "Formation energy: 0.000 eV per atom, from bcc W (space group Im-3m).", "Magnetism: no moments. No lower state with moments came from a search in r²SCAN, or from a start with high spins in r²SCAN0.", "r²SCAN had relaxed the crystal to 15.91 Å³ per atom.", "Band gap (r²SCAN0): none, so it is a metal."]}, "run_times": {"this_calculation": ["r²SCAN single point, 5 runs (1 atom): from 1 s (9×9×9 k-mesh, spin-polarised) to 4 s (15×15×15 k-mesh, spin-polarised, light settings) on 4 vCPUs, summing to 10 s.", "r²SCAN relaxation, 2 runs (1 atom, 4 steps): 4 s (18×18×18 k-mesh) and 20 s (24×24×24 k-mesh) on 4 vCPUs.", "r²SCAN0 single point, 3 runs (1 atom, 14×14×14 k-mesh): from 20 s to 66 s (spin-polarised) on 16 vCPUs (AMD EPYC), summing to 2.1 min.", "r²SCAN0 relaxation (1 atom, 14×14×14 k-mesh, 5 steps): 2.0 min on 16 vCPUs (AMD EPYC).", "Together these used 68 vCPU-minutes."]}}